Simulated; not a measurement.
{"formula": "Sc2NiAu", "space_group": "P4/mmm", "property": "Mössbauer parameters", "of": {"nucleus": "197Au"}, "method": {"name": "r²SCAN", "program": "dft", "known_error": "Those of linear gold(I) were 11 to 38% too small, and those of square-planar gold(III) up to 1.9 mm/s off, most of all where the measured one is near zero."}, "notes": ["Spin–orbit coupling is left out, which can move the gradients at and beside Au. In our tests it moved some heavy elements' by next to nothing, and Bi's in Bi₂Se₃ by over half.", "The line was fitted to shifts from −1.47 to +2.45 mm/s, so one outside that range may be further off."], "structure": {"cell": {"a": 3.246, "c": 6.637}, "sites": [["Sc", "2g", 0, 0, 0.2302], ["Ni", "1c", 0.5, 0.5, 0], ["Au", "1d", 0.5, 0.5, 0.5]], "relaxed_in": "r²SCAN", "starting_structure": "a calculated one from the Alexandria database"}, "values": {"sites": {"Au": {"isomer_shift_mm_per_s": null, "quadrupole_splitting_mm_per_s": -0.84, "Vzz_1e21_V_per_m2": -7.94, "asymmetry": 0, "Vzz_axis": "along c"}}}, "ground_state": {"method": "r²SCAN", "program": "dft", "energy_above_hull_meV_per_atom": 16, "magnetic_order": "none"}, "notes_on_the_results": {"notes": ["The parameters are for atoms at rest. Velocities are for the γ ray of 77.3 keV. The splitting has the sign of eQVzz, for the ground level's tabulated quadrupole moment Q of +547 mb (Stone, IAEA, INDC(NDS)-0833, 2021).", "At Au the isomer shift comes out as +5.89 mm/s.", "By Löwdin's projections in the DFT code, Au's d orbitals hold 9.60 electrons, and dxy + dx²−y² − (dxz + dyz)/2 − dz² is +0.02, with z along the axis of Vzz. These counts move charge from anions to cations, so they compare only between sites with like neighbours, and to about 0.03 electron. A positive imbalance makes Vzz more positive, but uneven p orbitals, which aren't counted, often outweigh it.", "The isomer shift is against a source in Pt, from the density at the nucleus by a straight line that is fitted to the measured shifts of 12 sites. It misses those by nearly a fifth of their range, so the shift isn't given as a value."]}, "run_times": {"this_property": ["r²SCAN single point with electric field gradients (4 atoms, 13,824 k-points): 57 s on 4 vCPUs (Intel Xeon).", "r²SCAN single point with electric field gradients on a coarser k-mesh as a check (4 atoms, 5,776 k-points): 43 s on 4 vCPUs (Intel Xeon).", "r²SCAN single point (4 atoms, 2,800 k-points): 20 s on 4 vCPUs (AMD EPYC).", "Together these used 8.0 vCPU-minutes."]}}